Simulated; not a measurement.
{"formula": "NiCoF4", "space_group": "Cmmm", "property": "band gap", "method": {"name": "HSE06, without phonons or spin–orbit coupling", "program": "dft", "known_error": "In our tests on 44 magnetic insulators of 3d metals, HSE06 missed the measured gap, mostly an edge of absorption, by 0.7 eV on average, and was usually too wide."}, "notes": ["The least direct gap is taken within one spin.", "Excitations within a partly filled d shell can absorb light far below this gap.", "Coordinates of k are in the reciprocal axes of the conventional cell.", "The remaining notes are on the crystal's structure and ground state.", "r²SCAN+U can choose the wrong magnetic order, or give one to a crystal that really has none."], "values": {"band_gap_eV": 4.84, "gap_type": "between opposite spins", "valence_top_at": "zone-boundary point k = (0.5, 0.5, 0.5)", "conduction_bottom_at": "zone-boundary point k = (0, 1, 0)", "least_direct_gap_eV": 4.98, "least_direct_gap_at": "zone-boundary point k = (0.5, 0.5, 0.5)", "sizes_of_the_largest_moments_within_atomic_spheres_μB": {"Co": 2.65, "Ni": 1.76}}, "structure": {"cell": {"a": 6.607, "b": 6.631, "c": 3.127}, "sites": [["Ni", "2a", 0, 0, 0], ["Co", "2c", 0.5, 0, 0.5], ["F", "4g", 0.3013, 0, 0], ["F", "4j", 0, 0.1943, 0.5]], "relaxed_in": "r²SCAN+U (U = 2.4 eV on Ni and 2.3 eV on Co)", "starting_structure": "a calculated one from the Alexandria database"}, "ground_state": {"method": "r²SCAN+U", "program": "dft", "energy_above_hull_meV_per_atom": 1, "band_gap_eV": 3.84, "magnetic_order": "ferrimagnetic"}, "notes_on_the_results": {"notes": ["The valence top is in the minority spin, and the conduction bottom in the other."]}, "run_times": {"this_property": ["HSE06 single point with band energies (6 atoms, 64 k-points, bands at 1 k-point, spin-polarised): 10 s on 16 vCPUs (AMD EPYC)."]}}